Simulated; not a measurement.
{"formula": "CrO(OH)", "space_group": "Pmn2_1", "property": "band gap", "method": {"name": "HSE06, without phonons or spin–orbit coupling", "program": "dft", "known_error": "In our tests on 44 magnetic insulators of 3d metals, HSE06 missed the measured gap, mostly an edge of absorption, by 0.7 eV on average, and was usually too wide."}, "notes": ["Whether the gap is direct is judged in the zone of the magnetic cell, which is twice as large as the crystal's primitive cell and folds its bands.", "Excitations within a partly filled d shell can absorb light far below this gap.", "The remaining notes are on the crystal's structure and ground state.", "r²SCAN+U can choose the wrong magnetic order, or give one to a crystal that really has none."], "structure": {"cell": {"a": 2.957, "b": 4.338, "c": 4.88}, "sites": [["Cr", "2a", 0, 0.2344, 0], ["O", "2a", 0, 0.4886, 0.3544], ["O", "2a", 0, 1.0114, 0.65], ["H", "2a", 0, 0.2982, 0.4809]], "relaxed_in": "r²SCAN+U (U = 1 eV on Cr)", "starting_structure": "a measured one from the Crystallography Open Database"}, "values": {"band_gap_eV": 4.35, "gap_type": "indirect", "least_direct_gap_eV": 4.58, "sizes_of_the_largest_moments_within_atomic_spheres_μB": {"Cr": 2.44}}, "measured": ["Measured on CrOOH (phase not stated): optical gap 3.0 eV (n-type inner layer of passive film on Cr, pH 8.5 buffer, photocurrent spectroscopy)."], "ground_state": {"method": "r²SCAN+U", "program": "dft", "energy_above_hull_meV_per_atom": 0, "band_gap_eV": 2.85, "magnetic_order": "antiferromagnetic"}, "run_times": {"this_property": ["HSE06 single point with band energies (16 atoms, 64 k-points, bands at 2 k-points, spin-polarised): 38 s on 16 vCPUs (AMD EPYC)."]}}